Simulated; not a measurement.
{"formula": "LaCu2In", "space_group": "Pmma", "property": "Bader charges", "method": {"name": "r²SCAN, with Bader's analysis of the density", "program": "our DFT code", "known_error": "In our tests on over 100 crystals, our DFT code's and VASP's mean charges of an element differed by 0.01 e in the median, and by about 0.3 e at most, in perchlorates, where our DFT code's match a calculation with all the electrons."}, "notes": ["Sites are numbered by element in the order of the structure's list, and are given only where an element's atoms differ by 0.05 e or more.", "A Bader charge is not an oxidation state: in a salt it's usually smaller, and in an alloy it also counts how the atoms share the space.", "Our own script averages the atoms' charges, and gives any maximum of the density on a bond between two like atoms of a non-metal or metalloid to those atoms.", "Electrons between the atoms, as in an electride, count as an atom's unless the density has a maximum there."], "caution": "The crystal's structure or ground state is in some doubt; see the notes after the results.", "structure": {"cell": {"a": 5.265, "b": 4.273, "c": 7.354}, "sites": [["La", "2e", 0.25, 0, 0.2998], ["Cu", "2b", 0, 0.5, 0], ["Cu", "2e", 0.25, 0, 0.9078], ["In", "2f", 0.25, 0.5, 0.6743]], "relaxed_in": "r²SCAN", "starting_structure": "a calculated one from the Alexandria database"}, "values": {"mean_charges_e": {"La": 1.35, "Cu": -0.39, "In": -0.58}, "charges_of_unlike_sites_e": {"Cu1": -0.35, "Cu2": -0.42}, "mean_basin_volumes_Å3": {"La": 23.7, "Cu": 15.6, "In": 27.9}}, "ground_state": {"method": "r²SCAN", "program": "our DFT code", "energy_above_hull_meV_per_atom": 35, "magnetic_order": "ferromagnetic", "kind_of_order_is_decided_in_this_method": false}, "notes_on_the_results": {"notes": ["The remaining notes are on the crystal's structure and ground state.", "Learned potentials relaxed some other structures of this formula and put them higher, and DFT didn't calculate them, so one may still be lower.", "DFT often gives a metal weak moments that the real one lacks, so this one's may not be real."]}, "run_times": {"this_property": ["Our DFT code, r²SCAN single point with Bader charges (8 atoms, 540 k-points, spin-polarised): 74 s on 16 vCPUs (Intel Xeon)."]}}